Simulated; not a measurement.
{"fragment": "CH3NCH", "formula": "C2H4N", "face": "Rh(111)", "about": "Part of a network of reactions for the thermal atomic layer deposition of Rh on itself. The slab was cut from the crystal at rev-vdW-DF2's lattice (a = 3.811 Å), and is 6.6 Å thick, with its lowest 50% of atoms held. In rev-vdW-DF2's tests of this slab with Cl, CO and an adatom, a finer k-mesh than the energies' moved an energy of adsorption by up to 0.01 eV (0.6%), a wider cell (where the site was the same) by 0.04 eV (2.1%), and more held layers by 0.06 eV (3.0%), where the percentages are of those energies' mean size. The clean slab has no moment in rev-vdW-DF2, but r²SCAN+rVV10 has a magnetic state that is 3 meV an atom lower, which isn't used.", "method": "Plane-wave PAW DFT. rev-vdW-DF2 made the structures and vibrations, from starts that learned potentials proposed, and r²SCAN+rVV10, optB88-vdW and RPBE are single points on those structures. optB88-vdW is close kin to rev-vdW-DF2, so their agreement shows little, and RPBE has no dispersion, so it binds large fragments too weakly. A star marks what is adsorbed. Each fragment is alone in its cell on a clean face, where a film that grows is crowded and rough. Energies are electronic, with no zero-point energy unless they say so. The slab is Rh64, with its lowest 32 atoms held, in a cell of 1.01 nm² by 25 Å, with a dipole correction. Its k-mesh is 2×2 shifted for structures and 3×3 shifted for energies, which are extrapolated from a Gaussian smearing of 0.2 eV. Each energy had a search for lower electronic states. rev-vdW-DF2's also tested for a magnet, and the other methods have spin only where it found one. Free molecules and solids were relaxed in rev-vdW-DF2 too, in cells and meshes of their own, and each method has one cutoff for them and the slab. Atoms count as bonded within 1.22 times the sum of their covalent radii plus 0.1 Å, and hollows of different stacking aren't told apart. Wavenumbers are with the slab held still, so by the reduced mass the stretch of a bond to one of its atoms is too low, by up to about half where that atom is much the lighter.", "search": "The learned potential PET-MAD relaxed 112 starts, which were made by docking it at random sites. It then tried 64 changes to the lowest. Another learned potential relaxed 144 more starts. DFT relaxed 5 of the proposed structures.", "known_errors": ["Against 9 binding energies of H, O and small molecules on Ru, Rh and Ir, derived from measurements, the mean absolute error was 0.33 eV (29% of the mean size) in rev-vdW-DF2, 0.49 (43%) in r²SCAN+rVV10, 0.33 (29%) in optB88-vdW and 0.29 (25%) in RPBE. In rev-vdW-DF2, all of them were too strong. RPBE's error is mostly that of NH₃ and two alkanes, which it binds too weakly or not at all. In rev-vdW-DF2, 7 differences between them of over 0.2 eV (0.61 on average) were 25% off, and 100% had the right sign. So rev-vdW-DF2 missed our pass mark (0.2 eV and 25%, with differences under 50% off and 85% right in sign). Trends between faces are barely tested. No measured case had a halogen, a precursor or a large ligand, or was on Mo or a compound.", "A random 75 early fragments were searched again, about three times as hard and from another seed. In rev-vdW-DF2 that found a state over 0.1 eV lower (3% of a mean formation energy) in 6 of them, by at most 0.8 eV. The larger ones among them had had about 50 to 65 starts on PET-MAD, where later ones have 112."], "formation_energy_eV": {"reaction": "2 CH4(g) + NH3(g) → CH3NCH* + 3.5 H2(g)", "rev-vdW-DF2": 1.58, "r²SCAN+rVV10": 1.73, "optB88-vdW": 1.6, "RPBE": 2.81, "range": "1.23 eV, 64% of their mean size (0.15 eV without RPBE)", "signs": "agree"}, "in_rev-vdW-DF2": {"bonded": "C to 2 Rh; N to 2 Rh", "bonds_to_the_slab_Å": {"C1–Rh(s)": [1.98, 2.16], "N3–Rh(s)": [2.05, 2.17]}, "own_bonds_Å": {"C1–H2": 1.1, "C1–N3": 1.35, "N3–C4": 1.47, "C4–H5": 1.1, "C4–H6": 1.1, "C4–H7": 1.1}, "bader_charge_e": -0.26, "bader_charges_e": {"C1": 0.27, "H2": 0.07, "N3": -1.03, "C4": 0.32, "H5": 0.04, "H6": 0.03, "H7": 0.04}, "work_function_eV": {"clean": 5.43, "with_it": 4.59}, "d_band_centre_of_the_bonded_atoms_when_clean_eV": -1.77, "largest_move_of_a_slab_atom_Å": 0.13, "wavenumbers_cm-1": "109 144 158 244 271 337 401 630 756 927 1070 1073 1181 1273 1386 1414 1425 2923 2973 3001 3015", "poses_and_their_eV_above_it_on_the_structures_mesh": [["C to 2 Rh; N to 2 Rh", 0.0], ["C to 2 Rh; N to 2 Rh", 0.02], ["C to 1 Rh; N to 1 Rh", 0.14]], "structure_Å": "C1 0.00 0.00 1.64; H2 -0.05 -0.64 2.54; N3 0.71 1.15 1.71; C4 1.37 1.60 2.94; H5 2.19 2.29 2.68; H6 1.77 0.74 3.49; H7 0.64 2.14 3.56; Rh(s) -1.21 -0.10 0.08; Rh(s) 1.54 -0.09 0.13; Rh(s) 0.18 2.28 0.08"}, "run_times": ["a search for a fragment's poses with the learned potential PET-MAD (71 atoms): 471 s on 16 vCPUs (AMD EPYC).", "relaxations with a learned potential, and not DFT (71 atoms): 25 s on one shared H100.", "rev-vdW-DF2 relaxation of a slab, 6 runs (64 to 71 atoms): 27 to 375 s each on 16 vCPUs (AMD EPYC, Intel Xeon).", "rev-vdW-DF2 single point on a slab, with a search for lower electronic states, 3 runs (64 to 71 atoms): 18 to 417 s each on 16 vCPUs (AMD EPYC).", "r²SCAN+rVV10 single point on a slab, with a search for lower electronic states, 2 runs (64 to 71 atoms): 101 to 212 s each on 16 vCPUs (AMD EPYC).", "optB88-vdW single point on a slab, with a search for lower electronic states, 2 runs (64 to 71 atoms): 40 to 101 s each on 16 vCPUs (AMD EPYC).", "RPBE single point on a slab, with a search for lower electronic states, 2 runs (64 to 71 atoms): 29 to 47 s each on 16 vCPUs (AMD EPYC).", "rev-vdW-DF2 force constants of an adsorbate by finite differences in the DFT code, 2 runs (71 atoms): 266 to 337 s each on 16 vCPUs (AMD EPYC)."]}